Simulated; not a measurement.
{"formula": "NiPS3", "space_group": "C2/m", "property": "relaxed structure and ground state", "method": {"name": "optB86b-vdW", "program": "VASP 6.6.1", "in_general": "The crystal is relaxed with density functional theory in VASP, a plane-wave PAW code, using optB86b-vdW, a nonlocal van der Waals functional, with spin. DFT starts from a learned potential's guess (PET-MAD or PET-OMat) where that lies near the starting structure, and from the starting structure too where the guess goes far. A few collinear magnetic orders are tried wherever a moment survives, and the relaxation keeps the starting symmetry unless such an order lowers it. All this is at 0 K, for perfectly ordered crystals, without zero-point energy, spin–orbit coupling or a Hubbard U. VASP gives the energies, forces and stresses, and our own optimiser moves the atoms and the cell, with the stress corrected for the finite cutoff.", "caveats": ["This functional's exchange is a GGA's, which makes a magnetic insulator's gap far too narrow, or closes it. In our test rev-vdW-DF2 gave NiCl₂ 1.0 eV, where HSE06 gave 4.2."]}, "notes": ["This functional's exchange is a GGA's, which makes a magnetic insulator's gap far too narrow, or closes it. In our test rev-vdW-DF2 gave NiCl₂ 1.0 eV, where HSE06 gave 4.2."], "structure": {"cell": {"a": 5.788, "b": 10.029, "c": 6.53, "beta": 106.78}, "sites": [["Ni", "4g", 0, 0.1667, 0], ["P", "4i", 0.442, 0, 0.8254], ["S", "4i", 0.2315, 0, 0.2417], ["S", "8j", 0.2531, 0.3261, 0.2408]], "relaxed_in": "optB86b-vdW", "starting_structure": "a calculated one from the Materials Project", "before_relaxation": {"space_group": "C2/m", "cell": {"a": 5.82, "b": 10.084, "c": 6.896, "beta": 106.22}, "sites": [["Ni", "4g", 0, 0.1669, 0], ["P", "4i", 0.4448, 0, 0.8351], ["S", "4i", 0.2305, 0, 0.2293], ["S", "8j", 0.2492, 0.3271, 0.2292]]}}, "values": {"volume_Å3_per_atom": 18.15, "density_g_per_cm3": 3.4, "formation_energy_eV_per_atom": -0.283, "band_gap_eV": 0.5, "least_direct_gap_eV": 0.66, "magnetic_order": "antiferromagnetic", "net_spin_moment_μB_per_formula_unit": 0.0, "largest_atomic_spin_moment_μB": 1.09}, "notes_on_the_results": {"notes": ["Relaxed NiPS₃: space group C2/m, 10 atoms in the primitive cell, 18.15 Å³ per atom, 3.40 g/cm³", "Neighbours: Ni has 6 S (2 at 2.41 and 4 at 2.42 Å) [NiS₆ octahedron, angles 85 to 97°]. P has 3 S at 2.06 Å and 1 P at 2.18 Å. S1 has 1 P at 2.06 Å and 2 Ni at 2.42 Å. S2 has 1 P at 2.06 Å and 2 Ni at 2.41 and 2.42 Å. The shortest Ni–Ni distance is 3.34 Å.", "The strongest bonds, judged by their lengths, form layers, and the shortest contact between those is P–S at 3.65 Å.", "Formation energy: −0.283 eV per atom, from ferromagnetic fcc Ni (space group Fm-3m), black P (space group Cmce; measured enthalpies usually start from red P or else from white P, which lies higher) and orthorhombic S₈ (space group Fddd).", "Magnetism: antiferromagnetic, with no net moment. Spins are opposed in 1/3 of the Ni–Ni pairs at 3.34 Å. The spins form (010) layers 1.7 to 3.3 Å apart, two up and two down. The moments within atomic spheres, whose radii are about 0.4 of each atom's shortest bond and so grow with it, are Ni ±1.09, S2 ±0.08 μB.", "This is the lowest state found from 13 collinear starts. On the structure relaxed from parallel spins, rougher runs with fewer k-points give the states these energies in meV per Ni, by the share of Ni–Ni pairs that are opposed: this order (1/3 at 3.35 Å, none at 6.55 Å, none at 7.34 Å and all at 7.36 Å), −118; 1/3 at 3.35 Å, 1/4 at 6.55 Å, all at 7.34 Å and none at 7.36 Å, −117; 1/3 at 3.35 Å, 3/4 at 6.55 Å, none at 7.34 Å and all at 7.36 Å, −115; 1/3 at 3.35 Å, all at 6.55 Å, all at 7.34 Å and none at 7.36 Å, −115; all at 3.35 Å, half at 6.55 Å, none at 7.34 Å and all at 7.36 Å, −104; parallel, 0. With each relaxed and with the full k-points, this state lies 121 meV per Ni below parallel spins. The list leaves out further states, from −104 up. In the list, the state at 0 is a metal.", "Band gap (optB86b-vdW): 0.50 eV, indirect. The least direct gap is 0.66 eV. That is in the zone of the magnetic cell, which is twice as large as the crystal's primitive cell and folds its bands."]}, "run_times": {"this_calculation": ["VASP, optB86b-vdW single point, 8 runs (10 atoms, light settings): from 47 s (24 k-points, spin-polarised) to 4.2 min (192 k-points, spin-polarised) on 16 vCPUs, summing to 19 min.", "VASP, optB86b-vdW single point, 10 runs (20 atoms, spin-polarised, light settings): from 2.8 min (96 k-points) to 6.1 min (90 k-points) on 32 vCPUs, summing to 48 min.", "The learned potential PET-OMat, finite-difference Hessian to precondition DFT's relaxation, 9 runs: from 9 s (10 atoms) to 12 s (20 atoms) on 4 vCPUs (AMD EPYC), summing to 94 s.", "VASP, optB86b-vdW relaxation, 3 runs (10 atoms, spin-polarised): from 7.4 min (5×5×5 k-mesh, 3 steps) to 17 min (100 k-points, 9 steps) on 16 vCPUs, summing to 38 min.", "VASP, optB86b-vdW relaxation, 6 runs (20 atoms, spin-polarised): from 10 min (72 k-points, 3 steps) to 20 min (32 k-points, 5 steps) on 32 vCPUs, summing to 93 min.", "VASP, optB86b-vdW single point with band energies (20 atoms, 72 k-points, bands at 189 k-points, spin-polarised): 16 min on 32 vCPUs (Intel Xeon).", "Together these used 99 vCPU-hours."]}}